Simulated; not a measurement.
{"formula": "Pd7Cu4Ag", "space_group": "C2/m", "property": "optical response and colour of a metal", "method": {"name": "r²SCAN", "program": "dft", "known_error": "In our tests on 21 metals, its reflectance near 633 nm missed the measured one by 4 percentage points in the median, but by 19 to 28 in copper, TiN and AuAl₂, and in an earlier test by 38 in VN."}, "notes": ["The spectrum is that of independent particles, without local fields or spin–orbit coupling. The free electrons' damping isn't calculated, but taken as 0.1 eV. The transitions between bands are smeared by 0.1 eV, and their lifetimes, which would smooth peaks and dips, are left out.", "A reflectance is a flat surface's at normal incidence, and the colour is that of its mirror reflection in daylight. They and ε are means over polarisations. The film is free-standing and has that mean ε, and the sunlight is AM1.5G. The sphere is far smaller than the wavelength, and a value for a range is a mean over photon energy.", "r²SCAN puts the filled d bands of Cu too high, so any transitions from them begin too low, in a true metal by some tenths of an eV.", "The lowest plasmon is taken as the first energy at which ε₁ rises through zero with an ε₂ under 2, or under 5 if that zero is sharp."], "values": {"unscreened_plasma_energy_of_free_electrons_eV": 4.22, "least_unscreened_plasma_energy_over_polarisations_eV": 3.82, "polarisation_of_plasmon_and_onset": "in the direction in which the crystal conducts best", "lowest_plasmon_eV": null, "interband_onset_eV": null, "reflectance_percent": {"450 nm": 56, "550 nm": 62, "633 nm": 65, "650 nm": 66}, "permittivity_at_633_nm": {"ε1": -10, "ε2": 18}, "interband_ε2": {"0.5 eV": 75, "0.75 eV": 59, "1 eV": 54, "1.25 eV": 38, "1.5 eV": 27, "2 eV": 17, "3 eV": 11, "5 eV": 5.6}, "plasmonic_quality_−ε1/ε2_at_633_nm": 0.57, "colour_CIELAB": {"L*": 83, "a*": 1, "b*": 6, "C*": 6}, "sunlight_absorbed_by_an_opaque_piece_percent": 33, "daylight_through_a_10_nm_film_percent": 26, "width_of_hyperbolic_range_eV": 0.0, "absorption_of_a_small_sphere_in_water_um2_per_um3": {"400 to 700 nm": 19, "700 to 1350 nm": 3.9}, "mean_interband_ε2_from_800_to_2500_nm": 49}, "structure": {"cell": {"a": 8.58, "b": 3.784, "c": 10.919, "beta": 107.82}, "sites": [["Pd", "2a", 0, 0, 0], ["Pd", "4i", 0.0043, 0, 0.7538], ["Pd", "4i", 0.3304, 0, 0.8385], ["Pd", "4i", 0.3326, 0, 0.5874], ["Cu", "4i", 0.3291, 0, 0.3265], ["Cu", "4i", 0.332, 0, 0.0818], ["Ag", "2c", 0, 0, 0.5]], "relaxed_in": "r²SCAN", "starting_structure": "a calculated one from the Alexandria database"}, "ground_state": {"method": "r²SCAN", "program": "dft", "energy_above_hull_meV_per_atom": 32, "magnetic_order": "none"}, "notes_on_the_results": {"notes": ["The free electrons' plasma energy is 4.22 eV (4.5 at 32° from a, 4.3 along b and 3.8 at 50° from c). The plasmon is given for light polarised in the direction in which the crystal conducts best. That polarisation's ε₁ first rises through zero at 7.43 eV, but with an ε₂ of 2.2 that is too damped to count as a plasmon. With such a loss a zero counts only if its width is under a fifth of its energy, and this one's width is 4.03 eV. That polarisation has no plasmon up to 24 eV.", "For light polarised in the direction in which the crystal conducts best, the ε₂ of the transitions between bands is already over 1 at 0.3 eV, the lowest energy that is looked at, so no onset is given.", "At 633 nm, depending on the polarisation, the reflectance runs from 63 to 67%, a contrast of 4 points.", "The absorption of a small sphere of it in water has no strong, clear peak between 0.5 and 5 eV, but rises to 90 μm² per μm³ by 5 eV. The sphere's plasmon needs ε₁ near −3.5 and a small ε₂."]}, "run_times": {"this_property": ["r²SCAN single point with independent-particle optics (12 atoms, 400 k-points, 100-point k-mesh for the optics, 200 bands, k·p interpolation between the k-points): 2.3 min on 16 vCPUs (Intel Xeon)."]}}